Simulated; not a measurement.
{"formula": "ZnSe", "space_group": "F-43m", "property": "a dopant's or impurity's charge states, levels and formation energy", "of": {"defect": "Ge on Se's site"}, "series": ["Guests on Se's site in ZnSe (F-43m)", "Ge on Se's site in different crystals"], "results": {"r²SCAN": {"method": {"name": "r²SCAN supercell at one k-point, searched from several starting structures in PBEsol, corrected for its size, and set against HSE06's band edges, with the energies of the states that are stable or nearly so from a larger supercell of 128 atoms", "program": "VASP 6.6.1 for the supercells and the alignment of the band edges, and our DFT code for the host's permittivities, gap in HSE06 and competing phases, with our own scripts for the search, the relaxations and the size correction", "known_error": "As it's run here, against 16 measured levels of s and p elements on a site (12 in Si or Ge), this method was 0.09 eV off on average, or 7% of the gap (34% at worst), where guessing mid-gap is 31% off. That passed our mark. It gave no value for 2 more. The tests of the method as it's run here weren't blind: the calculation, and our rules for which values count, were refined after results on those cases had been seen, though nothing was fitted to them. Localised holes have come out as much as 0.8 eV too deep, which for Zn in Ga₂O₃ was 108% of the measured depth. Formation energies were checked only for 8 interstitial 3d metals in Si, and were 0.43 eV (16%) from measured ones on average, and mostly too low.", "formation_energies": "They are VASP's, all raised by 0.01 eV, which is our DFT code's difference from it on single points at a charge of 0, each with its own elements. That is because VASP's PAW files here are lighter."}, "values": {"host_band_gap_in_HSE06_eV": 2.42, "stable_charges": [4, 2, 1, 0, -1, -2], "further_charges_may_be_stable": true, "transition_levels": [{"charges": "+4/+2", "above_valence_band_eV": 0.15, "below_conduction_band_eV": 2.27}, {"charges": "+2/+1", "above_valence_band_eV": 0.33, "below_conduction_band_eV": 2.09}, {"charges": "+1/0", "above_valence_band_eV": 0.64, "below_conduction_band_eV": 1.78}, {"charges": "0/-1", "above_valence_band_eV": null, "below_conduction_band_eV": null}, {"charges": "-1/-2", "rests_on": "the carrier's orbital in the distorted cell without it, which avoids self-interaction", "above_valence_band_eV": 2.06, "below_conduction_band_eV": 0.36, "kind": "hole localised at the defect"}], "formation_energy_with_fermi_level_at_valence_band_top_eV": {"+4": 0.99, "+3": 1.26, "+2": 1.3, "+1": 1.62, "0": 2.26, "-1": 3.57, "-2": 5.62}, "formation_energy_with_fermi_level_in_mid_gap_eV": 2.26, "growth_for_these_energies": {"favours_the_defect": "most", "chemical_potentials_from_elements_at_0_K_eV": {"Ge": 0.0, "Se": -1.7}, "in_equilibrium_with": ["elemental Ge", "elemental Zn"]}, "unpaired_electrons": {"+4": 0, "+2": 0, "+1": null, "0": null, "-1": 1, "-2": 0}, "capture_of_a_carrier": {"charge_before": 1, "captures": "electron", "zero_phonon_line_eV": 1.78, "relaxation_energy_eV": 0.69, "mean_phonon_energy_meV": 13, "huang_rhys_factor": 51.5, "classical_barrier_to_nonradiative_capture_eV": 0.43, "emission_peak_if_radiative_eV": 1.09, "emission_width_at_300_K_eV": 0.45}}, "bader_charges": {"method": "Bader's partition of r²SCAN's density in our DFT code, on VASP's structures and spins, in units of e. They are usually much smaller than formal charges.", "by_the_cell's_charge": {"+4": {"guest": 0.72, "atom_that_it_replaces": -0.84, "nearest_neighbours": [{"element": "Zn", "count": 3, "mean_charge": 0.82, "in_the_perfect_crystal": 0.84}, {"element": "Se", "count": 3, "mean_charge": -0.77, "in_the_perfect_crystal": -0.84}]}, "+2": {"guest": 0.37, "atom_that_it_replaces": -0.84, "nearest_neighbours": [{"element": "Zn", "count": 2, "mean_charge": 0.62, "in_the_perfect_crystal": 0.84}, {"element": "Se", "count": 2, "mean_charge": -0.75, "in_the_perfect_crystal": -0.84}]}, "+1": {"guest": -0.07, "atom_that_it_replaces": -0.84, "nearest_neighbours": [{"element": "Zn", "count": 3, "mean_charge": 0.67, "in_the_perfect_crystal": 0.84}]}, "0": {"guest": -0.32, "atom_that_it_replaces": -0.84, "nearest_neighbours": [{"element": "Zn", "count": 4, "mean_charge": 0.67, "in_the_perfect_crystal": 0.84}]}, "−2": {"guest": -0.53, "atom_that_it_replaces": -0.84, "nearest_neighbours": [{"element": "Zn", "count": 4, "mean_charge": 0.55, "in_the_perfect_crystal": 0.84}]}}}, "second_code": {"method": "Our DFT code repeated the stable states in r²SCAN as single points on VASP's structures and spins, with its own PAW files and its own energies of the elements. It then searched each for a lower electronic state, with the spin free and the atoms held. The structures, the band edges, any change in a larger supercell and any hydrogen-like estimate are taken from the first calculation, so those aren't checked. For a localised carrier only the closed shell at its structure was repeated, since its energy is taken from that.", "levels_above_valence_band": {"(+4/+2)": {"VASP_eV": 0.15, "dft_eV": 0.17, "difference_as_percent_of_the_gap": 0.9}, "(+2/+1)": {"VASP_eV": 0.33, "dft_eV": 0.36, "difference_as_percent_of_the_gap": 1.4}, "(+1/0)": {"VASP_eV": 0.64, "dft_eV": 0.64, "difference_as_percent_of_the_gap": 0.1}, "(−1/−2)": {"VASP_eV": 2.06, "dft_eV": 2.04, "difference_as_percent_of_the_gap": -0.7}}, "formation_energy_from_the_elements_in_mid_gap": {"VASP_eV": 3.95, "dft_eV": 3.96, "difference_as_percent": 0.3}, "search_by_charge": {"+4": "It found no state more than 0.05 eV lower.", "+2": "It found no state more than 0.05 eV lower.", "+1": "It found no state more than 0.05 eV lower.", "0": "It found no state more than 0.05 eV lower.", "−2": "It found no state more than 0.05 eV lower."}}, "g0w0": {"method": "Our DFT code ran G₀W₀ from r²SCAN, without spin–orbit coupling, on the host's own cell, with a k-mesh of 4×4×4, and on the defect's closed shells, with the supercell's 54 sites and one k-point. A closed shell's quasiparticle gives the level with the atoms held, and our own code corrects that for the cell's size, taking its charge as a point. VASP's energy of the relaxation that follows is added where an electron leaves, and subtracted where one arrives. A level that takes several electrons at once is the mean of its steps. These levels weren't converged in the cell's size or checked against measurements, and a d or f level can depend strongly on the functional from which G₀W₀ starts.", "host's_gap_eV": 2.77, "levels": {"(+4/+2)": {"r²SCAN's_level_as_percent_of_HSE06's_gap": 6, "G₀W₀'s_level_above_its_valence_band_eV": 0.24, "as_percent_of_its_gap": 9, "steps": [{"from_charge": 4, "to_charge": 3, "G₀W₀'s_level_with_the_atoms_held_eV": 0.91, "r²SCAN's_relaxation_energy_eV": 0.42, "change_in_a_larger_supercell_eV": 0.01}, {"from_charge": 2, "to_charge": 3, "G₀W₀'s_level_with_the_atoms_held_eV": -0.57, "r²SCAN's_relaxation_energy_eV": 0.38, "change_in_a_larger_supercell_eV": 0.18}]}, "(+2/+1)": {"r²SCAN's_level_as_percent_of_HSE06's_gap": 14, "G₀W₀'s_level_above_its_valence_band_eV": 0.61, "as_percent_of_its_gap": 22, "steps": [{"from_charge": 2, "to_charge": 1, "G₀W₀'s_level_with_the_atoms_held_eV": 2.32, "r²SCAN's_relaxation_energy_eV": 1.7, "change_in_a_larger_supercell_eV": -0.01}]}}}}, "HSE06": {"method": {"name": "HSE06 supercell at one k-point, with the atoms relaxed from where r²SCAN left them after a search in PBEsol, and also from where the other hybrid did, and corrected for its size, with r²SCAN's changes of energy in a larger supercell of 128 atoms", "program": "Our DFT code, after the semilocal runs in VASP 6.6.1, with our own scripts for the search, the relaxations and the size correction", "known_error": "As it's run here, against 18 measured levels of s and p elements on a site (13 in Si or Ge), this method was 0.08 eV off on average, or 9% of the gap (36% at worst), and mostly too high, where guessing mid-gap is 32% off. That passed our mark. The tests of the method as it's run here weren't blind: the calculation, and our rules for which values count, were refined after results on those cases had been seen, though nothing was fitted to them. It usually binds a localised hole less deeply than the study in r²SCAN does."}, "values": {"host_band_gap_eV": 2.42, "stable_charges": [4, 2, 1, 0, -1, -2], "further_charges_may_be_stable": true, "transition_levels": [{"charges": "+4/+2", "above_valence_band_eV": 0.22, "below_conduction_band_eV": 2.2}, {"charges": "+2/+1", "above_valence_band_eV": 0.61, "below_conduction_band_eV": 1.81}, {"charges": "+1/0", "above_valence_band_eV": 0.7, "below_conduction_band_eV": 1.72}, {"charges": "0/-1", "above_valence_band_eV": 1.43, "below_conduction_band_eV": 0.99}, {"charges": "-1/-2", "above_valence_band_eV": 2.03, "below_conduction_band_eV": 0.39}], "capture_of_a_carrier": {"charge_before": -1, "captures": "hole", "zero_phonon_line_eV": 1.43, "relaxation_energy_eV": 0.42, "mean_phonon_energy_meV": 20, "huang_rhys_factor": 20.9, "classical_barrier_to_nonradiative_capture_eV": 0.6, "emission_peak_if_radiative_eV": 1.01, "emission_width_at_300_K_eV": 0.36}}}, "DD-RSH-CAM": {"method": {"name": "DD-RSH-CAM supercell at one k-point, with the atoms relaxed from where r²SCAN left them after a search in PBEsol, and also from where the other hybrid did, and corrected for its size, with r²SCAN's changes of energy in a larger supercell of 128 atoms", "program": "Our DFT code, after the semilocal runs in VASP 6.6.1, with our own scripts for the search, the relaxations and the size correction", "known_error": "As it's run here, against 16 measured levels of s and p elements on a site (13 in Si or Ge), this method was 0.10 eV off on average, or 10% of the gap (42% at worst), and mostly too high, where guessing mid-gap is 31% off. That passed our mark. It gave no value for 2 more. The tests of the method as it's run here weren't blind: the calculation, and our rules for which values count, were refined after results on those cases had been seen, though nothing was fitted to them. Localised holes have come out over 1 eV too deep, which for Li in MgO is over 150% of the measured depth."}, "values": {"host_band_gap_eV": 3.08, "stable_charges": [4, 2, 0, -1, -2], "further_charges_may_be_stable": true, "transition_levels": [{"charges": "+4/+2", "above_valence_band_eV": 0.45, "below_conduction_band_eV": 2.63}, {"charges": "+2/0", "above_valence_band_eV": 1.06, "below_conduction_band_eV": 2.02}, {"charges": "0/-1", "above_valence_band_eV": 1.82, "below_conduction_band_eV": 1.26}, {"charges": "-1/-2", "above_valence_band_eV": 2.45, "below_conduction_band_eV": 0.63}]}}}, "formation_energy_from_the_elements_in_mid_gap": {"about": "The guest comes from its element at 0 K, and any atom that it replaces returns to its own, so no compound limits their chemical potentials. The Fermi level is in the middle of HSE06's gap, and each method has its own lowest charge there. The elements have r²SCAN's structures and magnetic orders in each method, but for weak moments and moves worth under 0.05 eV, and any change that r²SCAN found in a larger supercell is added in each. Unless it's noted otherwise, the r²SCAN and rev-vdW-DF2 values are VASP's, shifted by our DFT code's difference from it on single points in r²SCAN. The HSE06 value comes from the same code and supercells as its levels, with no dispersion forces. The rev-vdW-DF2 value comes from single points in VASP on r²SCAN's structures and spins, at each charge within 0.5 eV of the lowest in r²SCAN. HSE06's and rev-vdW-DF2's formation energies haven't been checked against measurements.", "r²SCAN": {"program": "VASP, shifted towards our DFT code", "charge": 0, "energy_eV": 3.96}, "HSE06": {"program": "our DFT code", "charge": 0, "energy_eV": 4.18, "by_charge_with_fermi_level_at_valence_band_top_eV": {"+4": 2.43, "+2": 2.87, "+1": 3.48, "0": 4.18, "−1": 5.61, "−2": 7.64}}, "rev-vdW-DF2": {"program": "VASP, shifted towards our DFT code", "charge": 0, "energy_eV": 3.57}, "agreement": {"on_the_sign": "they agree", "spread_eV": 0.61, "spread_as_percent_of_the_mean_size": 16}}, "explaining_quantities": {"about": "These are for the first supercell, and the charges that came out stable, except those whose energy is only an estimate. Each functional relaxes from the last one's structure, and stops once it's predicted to gain under 8 meV more (16 in r²SCAN, after its first step), so distances may be a few hundredths of an Å off its own minimum, or still the last one's. One k-point can split bonds that should be equal, by as much as 6% for a soft centre in a narrow gap, and so a splitting of that size doesn't show a real distortion. A guest's move off its site may be false too. Orbitals are Kohn–Sham ones at the supercell's one k-point, which misses the band edges, and count from that functional's own valence-band top with no correction for the cell's charge, so they aren't transition levels. The nearest atoms needn't all be bonded.", "host_band_edges_on_r²SCAN's_structure_with_the_mean_potentials_aligned": {"r²SCAN": {"valence_band_top_eV": 0.0, "conduction_band_bottom_eV": 1.86}, "HSE06": {"valence_band_top_eV": -0.34, "conduction_band_bottom_eV": 2.08}}, "host_static_permittivity_in_r²SCAN_principal_values": [9.5, 9.5, 9.5], "r²SCAN": {"moments_and_shares": "within VASP's atomic spheres", "nearest_atoms_of_the_replaced_atom_Å": {"Zn": [2.45, 2.45, 2.46, 2.46]}, "by_charge": {"+4": {"nearest_atoms_Å": {"Se": [2.58, 2.58, 2.58], "Zn": [3.1, 3.13, 3.14]}, "guest_off_its_site_Å": 1.97, "largest_move_of_a_host_atom_Å": 0.66, "the_cell's_moment_μB": 0, "highest_filled_orbital": {"eV": -0.2, "percent_on_the_guest": 0}, "lowest_empty_orbital": {"eV": 1.26, "percent_on_the_guest": 39}}, "+2": {"nearest_atoms_Å": {"Zn": [2.41, 2.56], "Se": [2.54, 2.55]}, "guest_off_its_site_Å": 1.59, "largest_move_of_a_host_atom_Å": 2.06, "the_cell's_moment_μB": 0, "highest_filled_orbital": {"eV": -0.03, "percent_on_the_guest": 16}, "lowest_empty_orbital": {"eV": 2.03, "percent_on_the_guest": 24}}, "+1": {"is_settled": false, "no_atom_moved_in_this_functional": true, "nearest_atoms_Å": {"Zn": [2.39, 2.41, 2.54, 3.32]}, "guest_off_its_site_Å": 0.39, "largest_move_of_a_host_atom_Å": 0.47, "the_cell's_moment_μB": 1, "moment_on_the_guest_μB": 0.26, "highest_filled_orbital": {"eV": 0.08, "percent_on_the_guest": 25}, "lowest_empty_orbital": {"eV": 0.78, "percent_on_the_guest": 35}}, "0": {"is_settled": false, "no_atom_moved_in_this_functional": true, "nearest_atoms_Å": {"Zn": [2.38, 2.42, 2.53, 2.54]}, "guest_off_its_site_Å": 0.06, "largest_move_of_a_host_atom_Å": 0.13, "the_cell's_moment_μB": 2, "moment_on_the_guest_μB": 0.5, "highest_filled_orbital": {"eV": 0.32, "percent_on_the_guest": 24}, "lowest_empty_orbital": {"eV": 1.05, "percent_on_the_guest": 34}}, "-1": {"nearest_atoms_Å": {"Zn": [2.32, 2.33, 2.41, 2.42]}, "guest_off_its_site_Å": 0.1, "largest_move_of_a_host_atom_Å": 0.2, "percent_of_the_trapped_carrier_on_the_guest": 33}, "-2": {"no_atom_moved_in_this_functional": true, "nearest_atoms_Å": {"Zn": [2.31, 2.31, 2.31, 2.32]}, "guest_off_its_site_Å": 0.05, "largest_move_of_a_host_atom_Å": 0.17, "the_cell's_moment_μB": 0, "highest_filled_orbital": {"eV": 1.24, "percent_on_the_guest": 30}, "lowest_empty_orbital": {"eV": 3.04, "percent_on_the_guest": 1}}}}, "HSE06": {"moments_and_shares": "Hirshfeld's and Voronoi's, in our DFT code", "nearest_atoms_of_the_replaced_atom_Å": {"Zn": [2.45, 2.45, 2.46, 2.46]}, "by_charge": {"+4": {"nearest_atoms_Å": {"Se": [2.56, 2.56, 2.57], "Zn": [3.11, 3.13, 3.15]}, "guest_off_its_site_Å": 1.99, "largest_move_of_a_host_atom_Å": 0.65, "the_cell's_moment_μB": 0, "highest_filled_orbital": {"eV": -0.24, "percent_on_the_guest": 0}, "lowest_empty_orbital": {"eV": 1.86, "percent_on_the_guest": 31}}, "+2": {"nearest_atoms_Å": {"Zn": [2.44, 2.56], "Se": [2.52, 2.53]}, "guest_off_its_site_Å": 1.6, "largest_move_of_a_host_atom_Å": 2.06, "the_cell's_moment_μB": 0, "highest_filled_orbital": {"eV": 0.09, "percent_on_the_guest": 21}, "lowest_empty_orbital": {"eV": 2.72, "percent_on_the_guest": 20}}, "+1": {"nearest_atoms_Å": {"Zn": [2.42, 2.44, 2.6, 3.44]}, "guest_off_its_site_Å": 0.46, "largest_move_of_a_host_atom_Å": 0.53, "the_cell's_moment_μB": 1, "moment_on_the_guest_μB": 0.44, "highest_filled_orbital": {"eV": 0.17, "percent_on_the_guest": 32}, "lowest_empty_orbital": {"eV": 1.45, "percent_on_the_guest": 39}}, "0": {"nearest_atoms_Å": {"Zn": [2.4, 2.44, 2.58, 2.59]}, "guest_off_its_site_Å": 0.09, "largest_move_of_a_host_atom_Å": 0.14, "the_cell's_moment_μB": 2, "moment_on_the_guest_μB": 0.86, "highest_filled_orbital": {"eV": 0.41, "percent_on_the_guest": 34}, "lowest_empty_orbital": {"eV": 1.75, "percent_on_the_guest": 36}}, "-1": {"nearest_atoms_Å": {"Zn": [2.35, 2.35, 2.44, 2.44]}, "guest_off_its_site_Å": 0.1, "largest_move_of_a_host_atom_Å": 0.2, "the_cell's_moment_μB": 1, "moment_on_the_guest_μB": 0.41, "highest_filled_orbital": {"eV": 0.87, "percent_on_the_guest": 32}, "lowest_empty_orbital": {"eV": 2.12, "percent_on_the_guest": 35}}, "-2": {"nearest_atoms_Å": {"Zn": [2.32, 2.32, 2.32, 2.32]}, "guest_off_its_site_Å": 0.05, "largest_move_of_a_host_atom_Å": 0.17, "the_cell's_moment_μB": 0, "highest_filled_orbital": {"eV": 1.33, "percent_on_the_guest": 31}, "lowest_empty_orbital": {"eV": 3.66, "percent_on_the_guest": 1}}}}, "DD-RSH-CAM": {"moments_and_shares": "Hirshfeld's and Voronoi's, in our DFT code", "nearest_atoms_of_the_replaced_atom_Å": {"Zn": [2.45, 2.45, 2.46, 2.46]}, "by_charge": {"+4": {"nearest_atoms_Å": {"Se": [2.54, 2.54, 2.55], "Zn": [3.1, 3.12, 3.14]}, "guest_off_its_site_Å": 1.98, "largest_move_of_a_host_atom_Å": 0.64, "the_cell's_moment_μB": 0, "highest_filled_orbital": {"eV": -0.25, "percent_on_the_guest": 0}, "lowest_empty_orbital": {"eV": 2.35, "percent_on_the_guest": 29}}, "+2": {"nearest_atoms_Å": {"Zn": [2.45, 2.55], "Se": [2.51, 2.52]}, "guest_off_its_site_Å": 1.54, "largest_move_of_a_host_atom_Å": 2.15, "the_cell's_moment_μB": 0, "highest_filled_orbital": {"eV": 0.26, "percent_on_the_guest": 24}, "lowest_empty_orbital": {"eV": 3.35, "percent_on_the_guest": 20}}, "0": {"nearest_atoms_Å": {"Zn": [2.42, 2.46, 2.6, 2.6]}, "guest_off_its_site_Å": 0.1, "largest_move_of_a_host_atom_Å": 0.15, "the_cell's_moment_μB": 2, "moment_on_the_guest_μB": 0.91, "highest_filled_orbital": {"eV": 0.64, "percent_on_the_guest": 36}, "lowest_empty_orbital": {"eV": 2.31, "percent_on_the_guest": 38}}, "-1": {"nearest_atoms_Å": {"Zn": [2.36, 2.37, 2.45, 2.46]}, "guest_off_its_site_Å": 0.12, "largest_move_of_a_host_atom_Å": 0.2, "the_cell's_moment_μB": 1, "moment_on_the_guest_μB": 0.43, "highest_filled_orbital": {"eV": 1.09, "percent_on_the_guest": 35}, "lowest_empty_orbital": {"eV": 2.71, "percent_on_the_guest": 37}}, "-2": {"nearest_atoms_Å": {"Zn": [2.33, 2.33, 2.33, 2.33]}, "guest_off_its_site_Å": 0.05, "largest_move_of_a_host_atom_Å": 0.16, "the_cell's_moment_μB": 0, "highest_filled_orbital": {"eV": 1.57, "percent_on_the_guest": 33}, "lowest_empty_orbital": {"eV": 4.32, "percent_on_the_guest": 1}}}}}, "structure": {"host": {"relaxed_in": "r²SCAN", "relaxed_by": "our DFT code", "cell": {"a": 5.667}, "sites": [["Zn", "4a", 0, 0, 0], ["Se", "4c", 0.25, 0.25, 0.25]], "starting_structure": "a measured one from the Crystallography Open Database"}, "defect_in_r²SCAN": {"supercell_vectors_Å": [[-8.5, 0.0, 8.5], [0.0, 8.5, 8.5], [-8.5, 8.5, 0.0]], "the_16_nearest_atoms_from_the_guest_by_charge_Å": {"+4": [["Se", -1.68, 1.64, 1.06], ["Se", -1.67, -1.05, -1.66], ["Se", 1.04, 1.66, -1.68], ["Zn", 2.97, 0.61, -0.61], ["Zn", -0.64, 0.6, 3.01], ["Zn", -0.64, -3.01, -0.62], ["Zn", -0.31, 3.32, -0.3], ["Zn", -0.3, 0.29, -3.34], ["Zn", -3.35, 0.28, -0.28], ["Se", 3.96, 1.68, 1.21], ["Se", 3.95, -1.21, -1.72], ["Se", 1.19, 1.68, 3.98], ["Se", 1.17, -4.0, -1.71], ["Se", -1.74, -1.21, 3.98], ["Se", -1.73, -4.0, 1.19], ["Zn", 2.52, 3.16, 2.55]], "+2": [["Zn", 1.22, 0.55, 2.01], ["Se", 2.12, -0.5, -1.31], ["Se", -0.47, 2.2, -1.2], ["Zn", -1.86, -1.73, -0.34], ["Zn", -1.9, 1.03, -2.84], ["Zn", 0.9, -1.92, -2.91], ["Se", -0.52, -3.38, -1.53], ["Se", -3.46, -0.39, -1.55], ["Se", 2.5, 2.57, 1.46], ["Zn", 1.15, -2.13, 3.16], ["Zn", -2.32, 1.24, 3.2], ["Zn", 3.71, -1.84, 0.06], ["Zn", -1.92, 3.78, 0.08], ["Se", 2.25, -3.3, 1.41], ["Se", -0.54, -0.46, -4.23], ["Se", -3.41, 2.34, 1.41]], "+1, not settled": [["Zn", 1.26, -1.11, 1.7], ["Zn", -1.71, -1.09, -1.31], ["Zn", 1.22, 1.83, -1.27], ["Zn", -1.9, 1.96, 1.88], ["Se", 2.58, 0.24, -2.6], ["Se", 2.62, -2.58, 0.21], ["Se", -0.22, -2.58, -2.64], ["Se", -3.04, -2.56, 0.18], ["Se", -0.2, -2.57, 3.03], ["Se", 2.63, 3.11, 0.22], ["Se", 2.68, 0.26, 3.08], ["Se", -0.25, 3.12, -2.67], ["Se", -3.1, 0.27, -2.71], ["Se", -3.06, 0.21, 3.04], ["Zn", 1.2, -3.99, -1.21], ["Se", -0.16, 3.09, 3.05]], "0, not settled": [["Zn", 1.42, -1.26, 1.44], ["Zn", -1.46, -1.24, -1.48], ["Zn", 1.4, 1.49, -1.49], ["Zn", -1.47, 1.49, 1.42], ["Se", 2.81, -2.77, 0.01], ["Se", 0.0, -2.77, 2.82], ["Se", -2.84, -2.75, -0.04], ["Se", -0.04, -2.76, -2.85], ["Se", 2.82, 0.03, -2.86], ["Se", -2.86, 0.03, 2.82], ["Se", 2.81, 2.87, -0.01], ["Se", -0.01, 2.88, 2.82], ["Se", 2.86, 0.07, 2.87], ["Se", -2.86, 2.88, -0.03], ["Se", -0.04, 2.89, -2.86], ["Se", -2.9, 0.08, -2.9]], "-1": [["Zn", -1.36, -1.29, -1.37], ["Zn", 1.36, -1.29, 1.38], ["Zn", 1.28, 1.6, -1.28], ["Zn", -1.27, 1.59, 1.3], ["Se", 2.78, 0.14, -2.77], ["Se", -2.77, 0.14, 2.79], ["Se", -2.85, -2.76, 0.0], ["Se", 2.85, -2.76, 0.01], ["Se", 0.0, -2.77, -2.85], ["Se", 0.0, -2.77, 2.87], ["Se", -2.84, 0.06, -2.84], ["Se", 2.85, 0.06, 2.85], ["Se", -2.84, 2.96, -0.01], ["Se", -0.02, 2.97, -2.84], ["Se", 2.85, 2.96, 0.03], ["Se", 0.03, 2.96, 2.86]], "-2": [["Zn", 1.36, 1.28, -1.35], ["Zn", -1.36, 1.28, 1.36], ["Zn", 1.31, -1.38, 1.31], ["Zn", -1.32, -1.38, -1.31], ["Se", 0.03, 2.79, -2.83], ["Se", -2.84, 2.79, 0.03], ["Se", 2.85, 2.79, -0.02], ["Se", -0.02, 2.79, 2.85], ["Se", -2.82, -0.08, -2.82], ["Se", 2.82, -0.08, 2.83], ["Se", 2.86, -0.05, -2.85], ["Se", -2.86, -0.05, 2.86], ["Se", -0.01, -2.89, -2.83], ["Se", 2.84, -2.89, 0.01], ["Se", 0.01, -2.89, 2.84], ["Se", -2.84, -2.89, 0.0]]}}}, "notes": {"on all the methods": ["Charges from +4 to −2 were calculated, in a supercell of 54 atoms whose images lie 12.0 Å apart. There, at one mean-value k-point, away from Γ, VASP relaxed 100 defect structures with PBEsol, and then, with r²SCAN, the best at each charge that the defect held. A relaxation stops, often at its first step in the second functional, once it is predicted to gain under 4 meV more in the first or 8 meV in the second (16 after its first step), and that gain is counted. One that runs out of steps may have up to 50 meV left. The size correction (after Kumagai and Oba) uses a static permittivity of 9.5. Of the structures in PBEsol, 60 began from random distortions, at charges of +4, +3, +2, +1, 0, −1 and −2, and one of these came to no usable end. Where PBEsol left other forms near the best there, the lowest few were relaxed in r²SCAN too. Last, eight in PBEsol began from the best structure of a nearby charge. That stage, with its finds carried to nearby charges, lowered the first supercell's own state by 0.17 eV at +3 and 0.28 eV at +2. Since the first supercell's size can decide between close structures, two more of them, at charges of +4 and +1, were relaxed in r²SCAN in a larger one too. No clearly lower state came of that.", "No charge more positive than +4 was calculated, though it may reach one, so a level may be missing, and the formation energy too high.", "Only the nearest neighbours are listed, so longer bonds may be left out.", "Every value leaves out spin–orbit coupling, which in r²SCAN narrows the host's gap by 0.12 eV (7%).", "The host was relaxed with its symmetry kept. On a coarser k-mesh that both codes took, VASP's gap with the supercell's PAW files differs from our DFT code's in HSE06 by −0.020 eV (−0.8%), and in DD-RSH-CAM by −0.033 eV (−1.1%).", "DD-RSH-CAM's share of exact exchange comes from the electronic permittivity in r²SCAN, and wasn't made self-consistent. Fitted to the screening in the random-phase approximation on r²SCAN's bands, its inverse range is 1.23 Å⁻¹.", "The search can still miss a lower structure. In 91 settled defects of a random sample, twelve further random starting structures at each charge that they held lowered the least energy at some Fermi level by over 0.1 eV in 11, in r²SCAN's first supercell. The median of those falls was 0.4 eV (17% of the gap), and the largest 1.9 eV. Counting unstable charges too, 27 of 424 states fell by over 0.1 eV. This record's values include no such further random structures.", "At a charge of +3 and +2, the stage with random starts replaced the search's earlier state, for a gain of under 0.5 eV. That earlier state didn't go on to any larger supercell or hybrid, where it could be the lower. ", "To scale any error here, 0.1 eV is 4.1% of this crystal's gap in HSE06. The tests and other runs of ours that the methods' notes cite mostly used earlier builds of the programs."], "on r²SCAN": ["Aligned by the mean electrostatic potential, HSE06's valence-band top lies 0.34 eV below r²SCAN's, and its conduction-band bottom 0.22 eV above r²SCAN's, whose gap is 1.86 eV with the supercell's settings. Unless it is said below, a deep level stays put while those edges move, so its depth changes by that edge's shift.", "With r²SCAN, VASP also relaxed the states that are stable or nearly so in a larger supercell, of 128 atoms whose images lie 16.0 Å apart, and corrected them likewise. That changed their energies by −0.02 eV at +4, −0.01 eV at +3, +0.17 eV at +2, +0.16 eV at +1, +0.10 eV at 0, +0.07 eV at −1, +0.11 eV at −1 with the hole trapped and −0.06 eV at −2. The results include those changes, while the structures and the relaxation that follows a capture are the first cell's. Any other charge takes the change of the nearest one that was repeated without a trapped carrier. Counting from the valence-band top, the first cell alone gave (+4/+2) at 0.06 eV; (+2/+1) at 0.34 eV; (+1/0) at 0.70 eV; (0/−1) unsettled at 1.30 eV; (−1/−2) at 2.22 eV. A still larger cell might move (−1/−2) by up to as much again, either way.", "The level (+4/+2) takes more than one electron at once (negative U), and there the charge +3 lies 0.11 eV higher. The level (0/−1) isn't settled, since if the localised hole comes out too deep, it comes out too near the valence band. The crossing (0/−2) doesn't depend on that, and lies 1.68 eV above the valence-band top. At the level (−1/−2) the hole is localised on and around one Ge (one with 4 Zn neighbours). Its energy is taken from the orbital that it empties, in the distorted cell with that orbital filled, since r²SCAN would spread it out, and moves with the valence-band top from r²SCAN to HSE06.", "At a charge of −2, it has 4 Zn at 2.31 Å, where Se had 4 Zn at 2.45 Å. At a charge of 0, with two unpaired electrons and 41% of the atoms' spin on one Ge, it has 4 Zn at 2.38 to 2.54 Å, where Se had 4 Zn at 2.45 Å. At a charge of +1, with one unpaired electron and 41% of the atoms' spin on one Ge, it has 3 Zn at 2.39 to 2.54 Å, where Se had 4 Zn at 2.45 Å (of which 1 Zn is now 3.32 Å away), and lies 0.4 Å off the site. At a charge of +2, it has 2 Zn at 2.41 to 2.56 Å and 2 Se at 2.55 Å, where Se had 4 Zn at 2.45 Å (of which 2 Zn are now 3.98 to 4.14 Å away), and lies 1.6 Å off the site, and one Zn atom has moved 2.1 Å off its site. At a charge of +4, it has 3 Se at 2.58 Å and 3 Zn at 3.10 to 3.14 Å, where Se had 4 Zn at 2.45 Å (of which 1 Zn is now 4.96 Å away), and lies 2.0 Å off the site. At a charge of −1 the defect has the localised hole. 33% of its orbital is on one Ge, with 28% in all on two Zn and 18% in all on two Se nearby. The Ge's 4 bonds to Zn, of 2.31 Å, lengthen by between 0.01 and 0.11 Å. The Ge moves 0.20 Å relative to those neighbours.", "At a charge of +1 the defect can capture an electron from the conduction-band bottom, which frees 1.78 eV. The atoms then move, by 5.1 amu^½ Å in mass-weighted distance, and give 0.69 eV to phonons, so the emission peaks at 1.09 eV. Of that relaxation, 0.09 eV is the correction for the cell's size, mostly for the ions' polarisation beyond it. The motion and its forces are only those within the cell. By the forces that set off that motion, the phonons' mean energy is 13 meV, and so the Huang–Rhys factor is 51. That makes the band 0.23 eV wide at half its height in the cold, and 0.45 eV at 300 K. The two states' parabolas cross 0.43 eV up, which is the classical barrier to capture without light. Any error in HSE06's gap passes into these energies. Stiff modes rule the phonons' mean energy, so the Huang–Rhys factor is a lower bound. In our tests of an earlier version of this method in GaN, emission peaks were 0.15 to 0.9 eV too low, or 4 to 26% of its gap.", "The spin isn't settled, since in the first supercell, with three unpaired electrons the charge of +1 lies only about 0.11 eV higher than with one; and with no unpaired electrons the charge of 0 lies only about 0.14 eV higher than with two. That near the valence-band top, and at so high a charge, (+4/+2) may not lie in the gap at all, given the error of the correction for the cell's size.", "These numbers aren't settled, and are only for information. Counted from the valence-band top, the runs put the level (0/−1) at 1.31 eV.", "The size correction reaches 2.4 eV in the first supercell, so the energy at a charge of +4 is less sure. The level (+4/+2) lies inside r²SCAN's own valence band, and would leave the gap if it moved with that edge to HSE06's. The level (+2/+1) lies inside r²SCAN's own valence band, and would leave the gap if it moved with that edge to HSE06's. In GaN, two holes that spread as far over their neighbours as this one still came out about 0.2 eV too deep, or 6% of its gap, in the larger supercell. HSE06 often makes so wide a gap too narrow, by a few tenths of an eV or, in the widest, by over 2 eV, so levels may lie further from one edge or both than is given, and one just inside the true gap may be missed. The edges' error also passes into the formation energies of charged states, and of those with a shallow or localised carrier.", "The chemical potentials rest on energies at 0 K in r²SCAN, by our DFT code, of the elements, the host and any competing phases, each relaxed within its symmetry and searched for lower magnetic states in small cells. Those phases were picked from lists of known and predicted crystals by earlier calculations and learned potentials' estimates, so one may have been missed. Unmeasured cells that seem to be only the host with a little of the guest weren't counted.", "At a charge of +4 it has moved so far that it is really an interstitial beside a vacancy."], "on HSE06": ["Our DFT code then relaxed the perfect cell and twelve of the defect's structures in HSE06, on the same lattice. The perfect cell's atoms hardly moved. The valence-band top is the perfect cell's highest level, moved by HSE06's step from its k-point to the true top, and the gap of 2.4 eV is HSE06's by our DFT code.", "At each structure's end our DFT code searched for a lower electronic state, with the net spin free. The atoms were held in that search, so it can miss a state that is lower only once they have moved. For the states that count it found none more than 0.03 eV lower.", "At a charge of +2 the defect was also relaxed from the structure and spin that it has in DD-RSH-CAM, which gave no clearly lower state that it holds tightly. At a charge of +1 the defect was also relaxed from the structure and spin that it has in DD-RSH-CAM, which gave no clearly lower state that it holds tightly.", "With r²SCAN, VASP also relaxed the states that are stable or nearly so in a larger supercell, of 128 atoms whose images lie 16.0 Å apart, and corrected them likewise. That changed their energies by −0.02 eV at +4, −0.01 eV at +3, +0.17 eV at +2, +0.16 eV at +1, +0.10 eV at 0, +0.11 eV at −1 and −0.06 eV at −2. HSE06 wasn't run in that cell, and its energies at those charges are given the same changes. A still larger cell might move a level by up to as much again, either way. Any other charge takes the change of the nearest one that was repeated without a trapped carrier. Where its own hole is spread and not trapped, that state takes the change of the one without it.", "As the Fermi level rises through the gap, the defect's charge goes from +4 to +2, then +1, then 0, then −1, then −2. (+4/+2) lies 0.22 eV above the valence-band top and 2.20 eV below the conduction-band bottom. It takes more than one electron at once (negative U), and there the charge +3 lies 0.16 eV higher. (+2/+1) lies 0.61 eV above the valence-band top and 1.81 eV below the conduction-band bottom. (+1/0) lies 0.70 eV above the valence-band top and 1.72 eV below the conduction-band bottom. (0/−1) lies 1.43 eV above the valence-band top and 0.99 eV below the conduction-band bottom. (−1/−2) lies 2.03 eV above the valence-band top and 0.39 eV below the conduction-band bottom.", "Counting from the valence-band top, the study from r²SCAN's energies, in the same gap, has (+4/+2) at 0.15 eV; (+2/+1) at 0.33 eV; (+1/0) at 0.64 eV; (0/−1) unsettled at 1.31 eV; (−1/−2) at 2.06 eV. That study's energy at a charge of −1 isn't plain r²SCAN's, whose self-interaction tends to spread a carrier. The trapped hole's energy is taken from its orbital, as calculated in the same structure without that carrier.", "At a charge of −2, it has 4 Zn at 2.32 Å, where Se had 4 Zn at 2.45 Å. At a charge of −1, with one unpaired electron and 40% of the atoms' spin on one Ge, it has 4 Zn at 2.35 to 2.44 Å, where Se had 4 Zn at 2.45 Å. At a charge of 0, with two unpaired electrons and 43% of the atoms' spin on one Ge, it has 4 Zn at 2.40 to 2.59 Å, where Se had 4 Zn at 2.45 Å. At a charge of +1, with one unpaired electron and 44% of the atoms' spin on one Ge, it has 3 Zn at 2.42 to 2.60 Å, where Se had 4 Zn at 2.45 Å (of which 1 Zn is now 3.44 Å away), and lies 0.5 Å off the site. At a charge of +2, it has 2 Zn at 2.44 to 2.56 Å and 2 Se at 2.52 Å, where Se had 4 Zn at 2.45 Å (of which 2 Zn are now 4.03 to 4.15 Å away), and lies 1.6 Å off the site, and one Zn atom has moved 2.1 Å off its site.", "The defect's own relaxation in HSE06 gained 0.01 eV at +4, 0.01 eV at +3, 0.02 eV at +2, 0.03 eV at +1, 0.02 eV at 0, 0.01 eV at −1 and 0.00 eV at −2. With self-interaction taken out, the study in r²SCAN traps a hole 2.06 eV from the valence-band top, at a charge of −1. Methods can differ by half an eV or more on such a carrier, even on one structure.", "At a charge of −1 the defect can capture a hole from the valence-band top, which frees 1.43 eV. The atoms then move, by 4.4 amu^½ Å in mass-weighted distance, and give 0.42 eV to phonons, so the emission peaks at 1.01 eV. Of that relaxation, 0.09 eV is the correction for the cell's size, mostly for the ions' polarisation beyond it. The motion and its forces are only those within the cell. By the forces that set off that motion, the phonons' mean energy is 20 meV, and so the Huang–Rhys factor is 21. That makes the band 0.22 eV wide at half its height in the cold, and 0.36 eV at 300 K. The two states' parabolas cross 0.60 eV up, which is the classical barrier to capture without light. Any error in HSE06's gap passes into these energies. Stiff modes rule the phonons' mean energy, so the Huang–Rhys factor is a lower bound. This hybrid's light, as it's calculated here, wasn't checked against measurement.", "That near the valence-band top, and at so high a charge, (+4/+2) may not lie in the gap at all, given the error of the correction for the cell's size.", "The charge +1 is stable by only 0.04 eV, which is within this method's error, so it may not be stable at all. HSE06 often makes so wide a gap too narrow, by a few tenths of an eV or, in the widest, by over 2 eV, so levels may lie further from one edge or both than is given, and one just inside the true gap may be missed."], "on DD-RSH-CAM": ["Our DFT code then relaxed the perfect cell and eleven of the defect's structures in DD-RSH-CAM, on the same lattice. The perfect cell's atoms hardly moved. The valence-band top is the perfect cell's highest level, moved by DD-RSH-CAM's step from its k-point to the true top, and the gap of 3.1 eV is DD-RSH-CAM's by our DFT code. DD-RSH-CAM's share of exact exchange falls from 100% at short range to 16% at long range, which is the inverse of the crystal's electronic permittivity, and is half way between at 0.4 Å.", "At each structure's end our DFT code searched for a lower electronic state, with the net spin free. The atoms were held in that search, so it can miss a state that is lower only once they have moved. For the states that count it found none more than 0.03 eV lower.", "At a charge of +2 the defect was also relaxed from the structure and spin that it has in HSE06, which gave no clearly lower state that it holds tightly.", "With r²SCAN, VASP also relaxed the states that are stable or nearly so in a larger supercell, of 128 atoms whose images lie 16.0 Å apart, and corrected them likewise. That changed their energies by −0.02 eV at +4, −0.01 eV at +3, +0.17 eV at +2, +0.16 eV at +1, +0.10 eV at 0, +0.11 eV at −1 and −0.06 eV at −2. DD-RSH-CAM wasn't run in that cell, and its energies at those charges are given the same changes. A still larger cell might move a level by up to as much again, either way. Any other charge takes the change of the nearest one that was repeated without a trapped carrier. Where its own hole is spread and not trapped, that state takes the change of the one without it.", "As the Fermi level rises through the gap, the defect's charge goes from +4 to +2, then 0, then −1, then −2. (+4/+2) lies 0.45 eV above the valence-band top and 2.63 eV below the conduction-band bottom. It takes more than one electron at once (negative U), and there the charge +3 lies 0.20 eV higher. (+2/0) lies 1.06 eV above the valence-band top and 2.02 eV below the conduction-band bottom.", "Counting from the valence-band top, the study from r²SCAN's energies, in HSE06's gap of 2.4 eV, has (+4/+2) at 0.15 eV; (+2/+1) at 0.33 eV; (+1/0) at 0.64 eV; (0/−1) unsettled at 1.31 eV; (−1/−2) at 2.06 eV. That puts (+4/+2) 2.27 eV, (+2/+1) 2.09 eV, (+1/0) 1.78 eV and (−1/−2) 0.37 eV below HSE06's conduction-band bottom. That study's energy at a charge of −1 isn't plain r²SCAN's, whose self-interaction tends to spread a carrier. The trapped hole's energy is taken from its orbital, as calculated in the same structure without that carrier.", "At a charge of −2, it has 4 Zn at 2.33 Å, where Se had 4 Zn at 2.45 Å. At a charge of −1, with one unpaired electron and 43% of the atoms' spin on one Ge, it has 4 Zn at 2.36 to 2.46 Å, where Se had 4 Zn at 2.45 Å. At a charge of 0, with two unpaired electrons and 45% of the atoms' spin on one Ge, it has 4 Zn at 2.42 to 2.60 Å, where Se had 4 Zn at 2.45 Å. At a charge of +2, it has 2 Zn at 2.45 to 2.55 Å and 2 Se at 2.51 Å, where Se had 4 Zn at 2.45 Å (of which 2 Zn are now 4.03 to 4.08 Å away), and lies 1.5 Å off the site, and one Zn atom has moved 2.1 Å off its site. At a charge of +4, it has 3 Se at 2.55 Å and 1 Zn at 3.10 Å, where Se had 4 Zn at 2.45 Å (of which 3 Zn are now 3.12 to 4.92 Å away), and lies 2.0 Å off the site.", "The defect's own relaxation in DD-RSH-CAM gained 0.02 eV at +4, 0.03 eV at +3, 0.09 eV at +2, 0.06 eV at +1, 0.03 eV at 0, 0.02 eV at −1 and 0.01 eV at −2. With self-interaction taken out, the study in r²SCAN traps a hole 2.06 eV from the valence-band top, at a charge of −1. Methods can differ by half an eV or more on such a carrier, even on one structure.", "Of that relaxation, 0.09 eV is the correction for the cell's size, mostly for the ions' polarisation beyond it. The motion and its forces are only those within the cell. By the forces that set off that motion, the phonons' mean energy is 21 meV, and so the Huang–Rhys factor is 22. That makes the band 0.22 eV wide at half its height in the cold, and 0.36 eV at 300 K. The two states' parabolas cross 1.1 eV up, which is the classical barrier to capture without light. Any error in DD-RSH-CAM's gap passes into these energies. Stiff modes rule the phonons' mean energy, so the Huang–Rhys factor is a lower bound. This hybrid's light, as it's calculated here, wasn't checked against measurement.", "At a charge of +4 it has moved so far that it is really an interstitial beside a vacancy."]}, "run_times": ["HSE06 single point, with a search for lower states, in our DFT code, 2 runs (54 atoms): 165 to 304 s each on 8 vCPUs (AMD EPYC, Intel Xeon).", "HSE06 relaxation, with a search for lower states, in our DFT code, 14 runs (54 atoms): 67 to 2,434 s each on 8 vCPUs (AMD EPYC, Intel Xeon).", "HSE06 band edges of the host in our DFT code (2 atoms): 4 s on 16 vCPUs (AMD EPYC).", "DD-RSH-CAM single point, with a search for lower states, in our DFT code, 2 runs (54 atoms): 207 to 1,016 s each on 8 vCPUs (AMD EPYC, Intel Xeon).", "DD-RSH-CAM relaxation, with a search for lower states, in our DFT code, 13 runs (54 atoms): 143 to 2,396 s each on 8 vCPUs (AMD EPYC, Intel Xeon).", "DD-RSH-CAM band edges of the host in our DFT code (2 atoms): 8 s on 16 vCPUs (AMD EPYC).", "HSE06 single point of a reference in our DFT code, 2 runs (2 to 3 atoms): 16 to 17 s each on 8 vCPUs (AMD EPYC).", "r²SCAN single point, with a search for lower states, in our DFT code, 7 runs (54 atoms): 35 to 119 s each on 8 vCPUs (AMD EPYC).", "r²SCAN single point of a reference in our DFT code, 2 runs (2 to 3 atoms): 3 s each on 8 vCPUs (AMD EPYC).", "G₀W₀ of the host in our DFT code (2 atoms): 6 s on 16 vCPUs (AMD EPYC).", "G₀W₀ of a doped supercell in our DFT code, 2 runs (54 atoms): 53 to 159 s each on 16 vCPUs (AMD EPYC, Intel Xeon)."]}